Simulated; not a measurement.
{"title": "Dissociative adsorption, on bare Si(100), with buckled dimers (p(2×2)): HfCp(NMe₂)₃ dissociates at its bond to NMe₂", "sort": "dissociative adsorption", "process": "Steps of this sort occur in chemical vapour and atomic layer deposition. These molecules and this surface are one of many combinations that were calculated for comparison, and need not be a working process.", "equation": "HfCp(NMe₂)₃ → Hf(C₅H₅)(NMe₂)₂* + NMe₂*", "notation": "A star marks what is bound to the surface. Cp is cyclopentadienyl and NMe₂ is dimethylamido.", "surface": "bare Si(100), with buckled dimers (p(2×2))", "molecules": ["HfCp(NMe₂)₃, (cyclopentadienyl)tris(dimethylamido)hafnium"], "series": [{"series": "on several surfaces: HfCp(NMe₂)₃ dissociates at its bond to NMe₂", "what_changes": "the surface", "here": "bare Si(100), with buckled dimers (p(2×2))"}, {"series": "on bare Si(100), with buckled dimers (p(2×2)): M(C₅H₅)(NMe₂)₃ dissociates at its bond to NMe₂", "what_changes": "the central atom M", "here": "Hf"}, {"series": "on bare Si(100), with buckled dimers (p(2×2)): a precursor of Hf dissociates at its bond to NMe₂", "what_changes": "the rest of the precursor", "here": "HfCp(NMe₂)₃"}], "method": {"slab": "The slab was cut from the bulk crystal, with 7 atomic layers and an H-capped back. The lowest 2 layers and their H are held. The cell has r²SCAN+rVV10's own lattice constants. The p(2×2) buckling stands in for the real face's closely related c(4×2). For this record DFT relaxed all but the 32 held atoms of the slab's 72 (Si₅₆H₁₆), in a periodic cell of 10.87 by 10.87 Å at 90° (1.18 nm²) that is 30 Å high.", "dft": "Plane-wave PAW DFT in our DFT code, with a cutoff of 510 eV (around which the plane waves fade out), a 2×2 mesh of k-points shifted from Γ by 0.5 and 0.5 of a step, Gaussian smearing of 0.01 eV and a dipole correction. Each gas is one molecule in a box, at the same cutoff. Structures were converged on r²SCAN+rVV10's own forces, to 0.03 eV/Å unless a doubt says otherwise, by our optimiser, in which a learned potential only chooses the next point. Each energy is then a single point with a search for lower electronic states, magnetic ones included. The values in HSE06-D3(BJ), rev-vdW-DF2 and RPBE are such single points on r²SCAN+rVV10's structures, and not those methods' own minima or saddles. RPBE has no dispersion term, so can put a state that dispersion binds, as it does a large adsorbed molecule, far too high.", "search": "Paths were searched with the potential PET-MAD (PET-MAD-S 1.6, learned from r²SCAN without spin), with D3(BJ) added. From 8 choices of reacting atoms it relaxed 224 poses with the bonds half made, tried to climb from 42 of them to saddles, and drove the bonds from 20 other starts, and found 5 paths, repeats included. The choices were of these sorts: with the molecule's Hf brought to a Si atom bonded to three Si, and its N to a Si atom bonded to three Si, across the bond between those; with the molecule's Hf brought to a Si atom bonded to three Si, and its N to a Si atom bonded to three Si. A second learned potential made 167 further searches for saddles and relaxed 200 poses of the adsorbed gas. The path that is given began as the second potential's proposal. 2 of the lowest paths were then tried in DFT. The record gives one that runs downhill from the gas if there is one, and otherwise the lowest, preferring those without side reactions. Each saddle has a negative curvature in DFT, and was followed down on both sides. A lower path, or another reaction altogether, may exist. Any barrier between the gas and the path's start wasn't searched for in DFT. For the product, DFT also began from a like step's form, with this step's elements put in and relaxed on a learned potential.", "zero_point_terms": "They are harmonic, from the vibrations of 17 atoms at and around the reacting bonds, with all the others held. Each is for r²SCAN+rVV10's own states, and needn't suit a method whose value is between others. None is given for a value whose free molecule isn't wholly among those atoms.", "warnings": "The optimiser's points go through the program's interface for dynamics, which can warn of a trajectory's energy whenever the search jumps to an unrelated structure. A real change of electronic state at a given structure shows against its single point, and is then listed as a doubt."}, "known_errors": ["This sort of step missed our check against measurements. Against 2 measured activation energies of water's and methanol's sticking on Si(001), with zero-point terms added, r²SCAN+rVV10 was off by 0.45 eV on average (123% of their mean size), and too low in each. On the same structures the error was 0.27 eV (74%) in HSE06-D3(BJ), 0.33 eV (92%) in rev-vdW-DF2, 0.15 eV (40%) in RPBE. An apparent activation energy of sticking is only a rough measure of the saddle's energy from the gas. No precursor was checked.", "In 97 random steps of this kind, searched with one potential, a second search with twice the tries found a path more than 0.1 eV lower, or one with no barrier, in 16, where barriers averaged 0.9 eV. Three slower ones hadn't ended, and neither search can find a mechanism that wasn't among its routes.", "On our structures, mostly of non-metals, VASP's single points repeated 133 of r²SCAN+rVV10's barriers to 0.008 eV on average (1% of their mean size), and 159 reaction energies to 0.012 eV (1%). A finer k-mesh moved such values by under 0.01 eV on average (under 1%), and by 0.17 eV at most.", "Energies are electronic ones, extrapolated to no smearing, with no zero-point, thermal or entropy terms and no spin–orbit coupling. They hold for this slab and coverage, and the slab's size wasn't varied for this case."], "doubts": ["Some of these results are doubtful; see the notes after them."], "reacting_bonds": {"site_and_mechanism": "with the molecule's Hf brought to a Si atom bonded to three Si, and its N to a Si atom bonded to three Si", "bonds_to_form": ["Hf73–Si50", "N94–Si49"], "bonds_to_break": ["Hf73–N94"]}, "outcome": "One saddle was found on the path.", "values": [{"quantity": "barrier, for a later part of the step", "definition": "The energy of the saddle less that of the path's start.", "eV": {"r²SCAN+rVV10": 0.13, "HSE06-D3(BJ)": 0.12, "rev-vdW-DF2": 0.13, "RPBE": -0.06}, "agreement": "The slab's 3 methods with dispersion span 0.01 eV, or 8% of r²SCAN+rVV10's value. RPBE, without dispersion, has the opposite sign to r²SCAN+rVV10.", "zero_point_term_to_add_eV": {"r²SCAN+rVV10": 0.0}}, {"quantity": "saddle's energy from the gas, for a later part of the step", "definition": "The energy of the saddle less that of the reactants apart. It's negative where the saddle lies below the gas's level.", "eV": {"r²SCAN+rVV10": -2.2, "HSE06-D3(BJ)": -2.42, "rev-vdW-DF2": -1.96, "RPBE": -0.06}, "agreement": "The slab's 3 methods with dispersion agree on the sign, and span 0.46 eV, or 21% of r²SCAN+rVV10's value. RPBE, without dispersion, has the same sign as r²SCAN+rVV10."}, {"quantity": "reverse barrier, for a part of the step", "definition": "The energy of the saddle less that of the path's end.", "eV": {"r²SCAN+rVV10": 0.62, "HSE06-D3(BJ)": 0.68, "rev-vdW-DF2": 0.62, "RPBE": 0.68}, "agreement": "The slab's 3 methods with dispersion span 0.06 eV, or 10% of r²SCAN+rVV10's value.", "zero_point_term_to_add_eV": {"r²SCAN+rVV10": 0.02}}, {"quantity": "largest rise", "definition": "Each method's own largest rise from one state to a later one, between the reactants and the products, among the states that it calculated. In r²SCAN+rVV10 it's from the path's start to the saddle.", "eV": {"r²SCAN+rVV10": 0.13, "HSE06-D3(BJ)": 0.12, "rev-vdW-DF2": 0.13, "RPBE": 0.08}, "agreement": "The slab's 3 methods with dispersion span 0.01 eV, or 8% of r²SCAN+rVV10's value.", "zero_point_term_to_add_eV": {"r²SCAN+rVV10": 0.0}}, {"quantity": "adsorption energy", "definition": "The energy of the adsorbed complex less that of the reactants apart. It's negative where the gas binds. In that state Si49–N94 formed already, though none of the step's bonds has parted. Only places near the reacting sites were searched.", "eV": {"r²SCAN+rVV10": -2.12, "HSE06-D3(BJ)": -2.36, "rev-vdW-DF2": -1.93, "RPBE": 0.08}, "agreement": "The slab's 3 methods with dispersion agree on the sign, and span 0.43 eV, or 20% of r²SCAN+rVV10's value. RPBE, without dispersion, has the opposite sign to r²SCAN+rVV10."}, {"quantity": "reaction energy", "definition": "The energy of the path's end less that of the reactants apart. It's negative where the step releases energy. The product is the minimum in which this path ends, and may not be the lowest.", "eV": {"r²SCAN+rVV10": -2.82, "HSE06-D3(BJ)": -3.1, "rev-vdW-DF2": -2.58, "RPBE": -0.74}, "agreement": "The slab's 3 methods with dispersion agree on the sign, and span 0.52 eV, or 18% of r²SCAN+rVV10's value. RPBE, without dispersion, has the same sign as r²SCAN+rVV10."}, {"quantity": "reaction energy to the lowest product found", "definition": "The same equation's energy, to the lowest product found, which DFT relaxed from a form that this or a like step had reached. This case's series take this value. In it Si49 is bonded to N94, Si41, Si48 and Si52; Si50 is bonded to Si42, Si41, Si53 and Hf73; Si54 is bonded to Si45, Si55, Si46 and Hf73; N94 is bonded to C95, C93 and Si49.", "eV": {"r²SCAN+rVV10": -4.66, "HSE06-D3(BJ)": -5.01, "rev-vdW-DF2": -4.18, "RPBE": -1.66}, "agreement": "The slab's 3 methods with dispersion agree on the sign, and span 0.83 eV, or 18% of r²SCAN+rVV10's value. RPBE, without dispersion, has the same sign as r²SCAN+rVV10."}], "notes": ["In the potential, 1 of the 5 paths that were found reached the product with no saddle.", "No rate is given, since the barrier or the vibrations that were calculated don't support one.", "HSE06-D3(BJ)'s values are less sure, since the program warned of the surface before the step, the path's start, the saddle, the path's end and the adsorbed complex (dispersion reference change)."], "states": {"about": "All of these are r²SCAN+rVV10's, unless a key names another method. An atom's number is its place in the cell, and a bonded neighbour is any atom within about 1.3 times the sum of the covalent radii, which at a saddle can be a mere contact. Energies count from the surface before the step, with any arriving gas far away. An imaginary wavenumber is from DFT's curvature along a direction that the optimiser's model gave, so its size is a lower limit. Bader's charges are left out where their basins were doubtful, and on a slab with covalent bonds between like atoms, where their signs can mislead. Löwdin's are on another scale, and are too positive by the electrons that their orbitals miss, as their mean shows. A slab's gap and edges are those of the whole thin slab at its k-points, surface states and underside included, so they aren't the material's own. Those points omit Γ, so they can overstate even the slab's gap, and serve only to compare states. Where a molecule has no bound empty level, its LUMO is a state of its box. The dipole is the whole cell's, and is positive where its positive end is on top.", "in_order": [{"state": "the surface before the step", "is": "a minimum", "bonded_neighbours_Å": {"Si49": "Si41 2.33, Si48 2.33, Si52 2.34", "Si50": "Si53 2.34, Si42 2.38, Si41 2.38"}, "loewdin_charges_e": {"Si49": 0.24, "Si50": -0.12, "mean of all atoms": 0.04}, "gap_eV": {"r²SCAN+rVV10": 0.45, "HSE06-D3(BJ)": 0.81}, "band_edges_from_the_vacuum_eV": {"r²SCAN+rVV10": {"highest_filled": -5.35, "lowest_empty": -4.9}, "HSE06-D3(BJ)": {"highest_filled": -5.51, "lowest_empty": -4.7}}, "dipole_e_Å": -0.23}, {"state": "the arriving gas", "is": "a molecule of HfC₁₁H₂₃N₃", "lengths_Å": {"Hf73–N94": 2.05}, "bonded_neighbours_Å": {"Hf73": "N103 2.04, N85 2.04, N94 2.05, C77 2.51, C76 2.53, C78 2.54, C74 2.56, C75 2.56", "N94": "C93 1.45, C95 1.45, Hf73 2.05"}, "loewdin_charges_e": {"Hf73": 1.3, "N94": -0.42, "mean of all atoms": 0.04}, "homo_lumo_gap_eV": {"r²SCAN+rVV10": 3.83, "HSE06-D3(BJ)": 4.6}}, {"state": "the adsorbed complex", "is": "a minimum off the path, the lowest that was found with the gas whole and none of the step's bonds parted, which may lie at another site", "energy_eV": -2.12, "lengths_Å": {"Hf73–N94": 2.37, "N94–Si49": 1.9, "Hf73–Si52": 2.85}, "bonded_neighbours_Å": {"Si49": "N94 1.90, Si52 2.39, Si41 2.39, Si48 2.39", "Si52": "Si44 2.36, Si43 2.36, Si49 2.39, Hf73 2.85", "Hf73": "N85 2.08, N103 2.08, N94 2.37, C78 2.52, C74 2.52, C77 2.60, C75 2.60, C76 2.65, Si52 2.85", "N94": "C95 1.48, C93 1.48, Si49 1.90, Hf73 2.37"}, "loewdin_charges_e": {"Si49": 0.38, "Si52": -0.14, "Hf73": 1.25, "N94": -0.39, "mean of all atoms": 0.04}, "gap_eV": {"r²SCAN+rVV10": 0.51, "HSE06-D3(BJ)": 0.89}, "dipole_e_Å": 0.55, "other_bonds_since_the_reactants": "Si52–Hf73 formed"}, {"state": "the path's start", "is": "a minimum", "energy_eV": -2.33, "lengths_Å": {"Hf73–Si50": 3.0, "N94–Si49": 1.86, "Hf73–N94": 2.46}, "bonded_neighbours_Å": {"Si49": "N94 1.86, Si41 2.35, Si48 2.42, Si52 2.42", "Si50": "Si41 2.36, Si53 2.36, Si42 2.39, Hf73 3.00", "Hf73": "N103 2.05, N85 2.09, N94 2.46, C74 2.47, C78 2.51, C75 2.52, C77 2.58, C76 2.58, Si50 3.00", "N94": "C95 1.49, C93 1.49, Si49 1.86, Hf73 2.46"}, "loewdin_charges_e": {"Si49": 0.41, "Si50": -0.2, "Hf73": 1.25, "N94": -0.4, "mean of all atoms": 0.04}, "gap_eV": {"r²SCAN+rVV10": 0.52, "HSE06-D3(BJ)": 0.86}, "dipole_e_Å": 0.52}, {"state": "the saddle", "is": "a saddle", "energy_eV": -2.2, "lengths_Å": {"Hf73–Si50": 2.85, "N94–Si49": 1.81, "Hf73–N94": 3.06}, "angles_deg": {"N94–Hf73–Si50": 77, "Hf73–N94–Si49": 120}, "imaginary_wavenumber_per_cm": 26, "bonded_neighbours_Å": {"Si49": "N94 1.81, Si41 2.35, Si48 2.41, Si52 2.42", "Si50": "Si41 2.36, Si53 2.37, Si42 2.38, Hf73 2.85", "Hf73": "N103 2.05, N85 2.05, C74 2.46, C78 2.48, C75 2.52, C77 2.55, C76 2.57, Si50 2.85", "N94": "C95 1.47, C93 1.47, Si49 1.81"}, "loewdin_charges_e": {"Si49": 0.44, "Si50": -0.23, "Hf73": 1.26, "N94": -0.42, "mean of all atoms": 0.04}, "gap_eV": {"r²SCAN+rVV10": 0.48, "HSE06-D3(BJ)": 0.82}, "dipole_e_Å": 0.53}, {"state": "the path's end", "is": "a minimum", "energy_eV": -2.82, "lengths_Å": {"Hf73–Si50": 2.76, "N94–Si49": 1.75, "Hf73–N94": 4.54}, "bonded_neighbours_Å": {"Si49": "N94 1.75, Si41 2.38, Si48 2.40, Si52 2.43", "Si50": "Si42 2.37, Si53 2.37, Si41 2.39, Hf73 2.76", "Hf73": "N85 2.01, N103 2.05, C74 2.47, C78 2.47, C77 2.49, C75 2.50, C76 2.51, C84 2.79, Si50 2.76", "N94": "C95 1.45, C93 1.46, Si49 1.75"}, "loewdin_charges_e": {"Si49": 0.48, "Si50": -0.22, "Hf73": 1.18, "N94": -0.44, "mean of all atoms": 0.04}, "gap_eV": {"r²SCAN+rVV10": 0.47, "HSE06-D3(BJ)": 0.81}, "dipole_e_Å": 0.57}]}, "structures": {"about": "Positions in Å of the reacting groups and the atoms that hold them, with the vacuum along +z. The slab is periodic in its plane, so two bonded atoms may be printed a cell apart. The minima and saddles are r²SCAN+rVV10's.", "the path's start": "Si41 4.19 6.72 13.62; Si42 6.74 9.37 13.79; Si48 1.48 4.00 13.85; Si49 3.44 4.93 14.94; Si50 5.81 7.60 15.09; Si52 5.05 3.13 15.23; Si53 7.46 6.05 14.41; Hf73 4.68 7.16 17.84; C74 5.96 6.42 19.81; C75 5.77 5.23 19.05; C76 6.53 5.35 17.86; C77 7.20 6.59 17.89; C78 6.85 7.26 19.09; H79 5.53 6.64 20.77; H80 5.16 4.39 19.33; H81 6.57 4.60 17.08; H82 7.87 6.98 17.15; H83 7.19 8.23 19.39; C84 2.19 8.35 19.32; N85 3.17 7.28 19.28; C86 2.93 6.43 20.43; H87 1.16 7.95 19.28; H88 2.27 8.92 20.25; H89 2.31 9.04 18.48; H90 3.56 5.54 20.44; H91 3.09 6.97 21.37; H92 1.88 6.08 20.45; C93 2.62 4.63 17.50; N94 3.13 5.70 16.60; C95 2.03 6.68 16.40; H96 1.74 4.15 17.08; H97 3.40 3.87 17.63; H98 2.36 5.06 18.47; H99 1.62 6.99 17.36; H100 2.40 7.57 15.87; H101 1.22 6.26 15.80; C102 4.90 10.00 18.92; N103 4.64 9.21 17.74; C104 4.34 10.08 16.63; H105 4.08 10.70 19.12; H106 5.01 9.37 19.80; H107 5.81 10.61 18.81; H108 4.06 9.52 15.73; H109 5.19 10.74 16.36; H110 3.50 10.76 16.87", "the saddle": "Si41 4.17 6.71 13.65; Si42 6.77 9.38 13.72; Si48 1.48 4.00 13.84; Si49 3.41 4.92 14.96; Si50 5.82 7.65 15.05; Si52 5.03 3.14 15.21; Si53 7.46 6.05 14.44; Hf73 5.14 7.58 17.82; C74 6.12 6.65 19.87; C75 5.65 5.51 19.16; C76 6.44 5.36 18.00; C77 7.39 6.41 17.98; C78 7.21 7.20 19.14; H79 5.74 7.02 20.81; H80 4.84 4.87 19.46; H81 6.31 4.60 17.24; H82 8.15 6.58 17.23; H83 7.78 8.07 19.40; C84 2.66 9.11 18.58; N85 3.43 7.91 18.91; C86 2.85 7.29 20.08; H87 1.60 8.87 18.42; H88 2.71 9.85 19.40; H89 3.03 9.58 17.67; H90 3.41 6.40 20.38; H91 2.83 7.98 20.94; H92 1.81 6.98 19.91; C93 2.78 4.63 17.60; N94 3.10 5.65 16.58; C95 1.97 6.58 16.48; H96 1.84 4.11 17.36; H97 3.58 3.89 17.66; H98 2.65 5.12 18.57; H99 1.71 6.95 17.47; H100 2.24 7.44 15.85; H101 1.08 6.11 16.04; C102 5.91 10.14 19.24; N103 5.63 9.56 17.94; C104 5.65 10.60 16.94; H105 5.22 10.98 19.44; H106 5.78 9.42 20.04; H107 6.93 10.54 19.30; H108 5.31 10.24 15.97; H109 6.65 11.04 16.80; H110 4.98 11.43 17.22", "the path's end": "Si41 4.15 6.72 13.82; Si42 6.80 9.41 13.68; Si48 1.45 3.98 13.78; Si49 3.31 4.85 15.03; Si50 5.93 7.69 15.06; Si52 5.00 3.11 15.22; Si53 7.52 6.03 14.47; Hf73 5.94 8.50 17.71; C74 5.73 7.42 19.92; C75 5.10 6.53 19.01; C76 6.08 6.03 18.13; C77 7.33 6.59 18.50; C78 7.12 7.44 19.61; H79 5.26 7.98 20.71; H80 4.05 6.32 18.95; H81 5.90 5.33 17.33; H82 8.28 6.42 18.01; H83 7.87 8.03 20.12; C84 3.90 10.22 16.88; N85 4.12 9.31 17.99; C86 3.00 9.31 18.90; H87 3.03 9.91 16.29; H88 3.76 11.26 17.21; H89 4.76 10.22 16.18; H90 3.13 8.55 19.68; H91 2.89 10.29 19.39; H92 2.06 9.10 18.37; C93 2.59 4.28 17.64; N94 2.88 5.32 16.66; C95 1.96 6.44 16.80; H96 1.59 3.84 17.52; H97 3.32 3.47 17.54; H98 2.66 4.68 18.65; H99 1.95 6.79 17.84; H100 2.28 7.27 16.16; H101 0.93 6.18 16.53; C102 8.71 9.90 18.21; N103 7.31 10.01 17.80; C104 6.97 11.43 17.73; H105 8.85 10.27 19.24; H106 9.07 8.87 18.15; H107 9.35 10.50 17.56; H108 5.92 11.59 17.48; H109 7.57 11.94 16.96; H110 7.17 11.93 18.68"}, "notes_on_the_results": {"doubts": ["Off the path, the search met a minimum at -2.47 eV in r²SCAN+rVV10, in which bonds have already changed (Hf73–N103 parted). So there may be an easier way, and no value counts from it.", "At the path's start Hf73–N94 lengthened by over a fifth already. No saddle was located for that, and one may lie higher.", "The program warned of the lowest product in HSE06-D3(BJ) (dispersion reference change).", "Another proposed path, which might be lower, came to nothing in DFT. The path has a hump, at which no saddle was found.", "One of the potential's lowest adsorbed complexes reacted as DFT relaxed it, by this step or another, so there may be a way with no barrier, or a deeper well before the saddle.", "The barrier counts from the path's start, in which a bond has already changed, and which lies 0.22 eV below the whole adsorbed gas."]}, "run_times": ["search for the step's paths with the learned potential PET-MAD and D3(BJ) (110 atoms): 8,761 s on 16 vCPUs (AMD EPYC).", "first guesses at the step's saddles with the learned potential PET-MAD and D3(BJ) (110 atoms): 594 s on 16 vCPUs (AMD EPYC).", "searches for saddles and their ends with a learned potential, and not DFT, 3 runs (110 atoms): 49 to 460 s each on one shared H100.", "turning groups about their bonds, with no energies: 3 s on 4 vCPUs (AMD EPYC).", "relaxations with a learned potential, and not DFT, 2 runs (110 atoms): 38 to 65 s each on one shared H100.", "checks of the proposed structures with the learned potential PET-MAD and D3(BJ), 2 runs (110 atoms): 65 to 471 s each on 8 vCPUs (AMD EPYC).", "r²SCAN+rVV10 relaxation in our DFT code, with the learned potential PET-MAD choosing the steps, 10 runs (72 to 110 atoms): 44 to 289 s each on 16 vCPUs (AMD EPYC, AMD EPYC 9755).", "r²SCAN+rVV10 single point in our DFT code, with a search for lower electronic states, 13 runs (72 to 110 atoms): 118 to 540 s each on 16 vCPUs (AMD EPYC, Intel Xeon, Intel Xeon Platinum 8488C).", "r²SCAN+rVV10 relaxation of a molecule in our DFT code, with the learned potential PET-MAD choosing the steps (38 atoms): 113 s on 16 vCPUs (AMD EPYC).", "r²SCAN+rVV10 single point of a molecule in our DFT code, with a search for lower electronic states (38 atoms): 42 s on 16 vCPUs (AMD EPYC).", "r²SCAN+rVV10 search for saddles and their ends in our DFT code, with the learned potential PET-MAD choosing the steps (110 atoms): 3,057 s on 16 vCPUs (AMD EPYC).", "search for the lowest product with the learned potential PET-MAD and D3(BJ) (110 atoms): 657 s on 16 vCPUs (AMD EPYC).", "rev-vdW-DF2 single point in our DFT code, with a search for lower electronic states, 3 runs (72 to 110 atoms): 65 to 167 s each on 16 vCPUs (AMD EPYC, AMD EPYC 9755).", "RPBE single point in our DFT code, with a search for lower electronic states, 3 runs (72 to 110 atoms): 58 to 137 s each on 16 vCPUs (AMD EPYC, AMD EPYC 9755, Intel Xeon).", "HSE06-D3(BJ) single point in our DFT code, with a search for lower electronic states, 2 runs (110 atoms): 17 to 24 s each on one H100.", "rev-vdW-DF2 single point of a molecule in our DFT code, with a search for lower electronic states (38 atoms): 29 s on 16 vCPUs (AMD EPYC).", "RPBE single point of a molecule in our DFT code, with a search for lower electronic states (38 atoms): 16 s on 16 vCPUs (AMD EPYC).", "HSE06-D3(BJ) single point of a molecule in our DFT code, with a search for lower electronic states (38 atoms): 14 s on one H200.", "HSE06-D3(BJ) single point in our DFT code, with a search for lower electronic states (72 atoms): 18 s on one H200.", "rev-vdW-DF2 single points on 3 structures in our DFT code, with a search for lower electronic states (110 atoms): 410 s on 16 vCPUs (Intel Xeon).", "RPBE single points on 3 structures in our DFT code, with a search for lower electronic states (110 atoms): 294 s on 16 vCPUs (AMD EPYC).", "HSE06-D3(BJ) single points on 3 structures in our DFT code, with a search for lower electronic states (110 atoms): 55 s on one H100.", "r²SCAN+rVV10 force constants by finite differences in our DFT code, 6 runs (38 to 110 atoms): 455 to 1,867 s each on 16 vCPUs (AMD EPYC, Intel Xeon)."]}